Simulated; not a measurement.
{"formula": "CaSnN2", "space_group": "R-3m", "property": "Seebeck coefficient against doping and temperature", "of": {"carriers": "electrons"}, "method": {"name": "Boltzmann equation at a constant relaxation time, on HSE06's bands with spin–orbit coupling, as our own script fitted them to its levels and r²SCAN's", "program": "The DFT code and BoltzTraP2 26.3.1", "known_error": "In our only tests with gaps over 1 eV in r²SCAN, on three oxides and TiCoSb, whose gaps reach 2.2 eV, it fell short of all 14 measured coefficients, typically by a third."}, "notes": ["BoltzTraP2 interpolated the bands from 520 k-points that symmetry leaves distinct, and misses further points near the edges by about 2 meV.", "Each mass is that of one parabolic band with as many electrons and the same conductivity or Seebeck coefficient.", "The values without an axis are for grains of all orientations side by side.", "While one sign of carrier conducts, the coefficient depends on how the relaxation time changes with energy, and not on its length. The second set of values has scattering in proportion to the density of states, which in doped crystals missed measurements by more, nearly always falling short, and sometimes had the wrong sign.", "The highest power factor is sought among the dopings of 10¹⁷ to 10²¹ per cm³ that give the coefficient the carriers' own sign, and leave the Fermi level within 0.5 eV of the gap.", "Doping only moves the Fermi level in the static crystal's bands, which is crude at 10²¹ per cm³. Phonon drag and polarons are left out, and whether the crystal can be so doped or so heated isn't calculated.", "The remaining notes are on the crystal's structure and ground state.", "The gap in r²SCAN is typically 20 to 30% too narrow, by our tests."], "caution": "Some of these results are doubtful; see the notes after them.", "values": {"net_doping_per_cm3": [1e+18, 1e+19, 1e+20, 1e+21], "seebeck_coefficient_microvolt_per_K": {"300 K": [-290, -118, -31, null], "600 K": [-380, -192, -61, null], "900 K": [-435, -242, -89, null]}, "seebeck_coefficient_with_scattering_by_density_of_states_microvolt_per_K": {"300 K": [-242, -82, -13, null], "600 K": [-328, -145, -28, null], "900 K": [-379, -189, -45, null]}, "seebeck_coefficient_by_axis_microvolt_per_K": {"a": {"300 K": [-290, -118, -31, null], "600 K": [-380, -193, -61, null], "900 K": [-435, -243, -90, null]}, "c": {"300 K": [-290, -118, -30, null], "600 K": [-379, -192, -60, null], "900 K": [-433, -241, -88, null]}}, "conductivity_over_relaxation_time_1e18_per_ohm_m_s": {"300 K": [0.13, 1.3, 11, null], "600 K": [0.13, 1.2, 11, null], "900 K": [0.12, 1.2, 10, null]}, "conductivity_over_relaxation_time_by_axis_1e18_per_ohm_m_s": {"a": {"300 K": [0.14, 1.4, 11, null], "600 K": [0.13, 1.3, 11, null], "900 K": [0.13, 1.2, 11, null]}, "c": {"300 K": [0.12, 1.2, 9.6, null], "600 K": [0.12, 1.1, 9.4, null], "900 K": [0.11, 1.1, 9.1, null]}}, "fermi_level_above_the_conduction_band_bottom_eV": {"300 K": [-0.02, 0.07, 0.34, null], "600 K": [-0.1, 0.04, 0.33, null], "900 K": [-0.2, 0.0, 0.32, null]}, "conductivity_mass_in_electron_masses": {"300 K": [0.21, 0.22, 0.26, null], "600 K": [0.22, 0.23, 0.27, null], "900 K": [0.23, 0.24, 0.27, null]}, "seebeck_mass_in_electron_masses": {"300 K": [0.2, 0.2, 0.22, null], "600 K": [0.21, 0.21, 0.22, null], "900 K": [0.21, 0.21, 0.23, null]}, "highest_power_factor_over_relaxation_time_1e10_W_per_m_K2_s": {"300 K": 1.8, "600 K": 5.0, "900 K": 8.9}, "doping_at_that_power_factor_per_cm3": {"300 K": 8e+18, "600 K": 2e+19, "900 K": 4e+19}, "seebeck_coefficient_at_that_power_factor_microvolt_per_K": {"300 K": -132, "600 K": -136, "900 K": -139}, "gap_of_these_bands_eV": 2.77}, "structure": {"cell": {"a": 3.308, "c": 16.536}, "sites": [["Ca", "3a", 0, 0, 0], ["Sn", "3b", 0, 0, 0.5], ["N", "6c", 0, 0, 0.2393]], "relaxed_in": "r²SCAN", "starting_structure": "a calculated one from the Alexandria database"}, "ground_state": {"method": "r²SCAN", "program": "dft", "energy_above_hull_meV_per_atom": 0, "magnetic_order": "none"}, "notes_on_the_results": {"notes": ["The bands are r²SCAN's, corrected by a fit to HSE06's own levels at 64 k-points. Near the edges the fit misses a point that is left out of it by about 6 meV, on average.", "The bands have a gap of 2.77 eV, against a gap of 2.16 eV in r²SCAN with spin–orbit coupling.", "Within 0.3 eV of their bottom, the conduction bands have minima at Γ (one valley).", "A null Seebeck coefficient at one doping is where the Fermi level would lie over 0.5 eV beyond the gap, which wasn't calculated."]}, "run_times": {"this_property": ["r²SCAN+SOC single point with band energies, 4 runs (4 atoms, 196 k-points): from 9 s (bands at 16 k-points) to 19 s (bands at 98 k-points) on 4 vCPUs (Intel Xeon), summing to 53 s.", "r²SCAN+SOC single point with band energies, 2 runs (4 atoms, 196 k-points): 9 s (bands at 230 k-points) and 12 s (bands at 176 k-points) on 16 vCPUs (Intel Xeon).", "Gaussian-process model of a hybrid's correction to the bands, 3 runs: 2 s each on 4 vCPUs (AMD EPYC), summing to 6 s.", "HSE06+SOC single point with band energies, 2 runs (4 atoms, 108 k-points, light settings): 33 s (bands at 20 k-points) and 35 s (bands at 28 k-points) on 16 vCPUs (Intel Xeon).", "BoltzTraP2, band interpolation and Boltzmann transport (4 atoms, 6 bands, 520 irreducible k-points): 15 s on 4 vCPUs (AMD EPYC).", "BoltzTraP2, band interpolation and search for valleys (4 atoms, 6 bands, 520 irreducible k-points): 9 s on 4 vCPUs (AMD EPYC).", "Together these used 29 vCPU-minutes."]}}